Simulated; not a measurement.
{"formula": "Zr4InGa", "space_group": "P4/mcc", "property": "optical response and colour of a metal", "method": {"name": "r²SCAN", "program": "dft", "known_error": "In our tests on 21 metals, its reflectance near 633 nm missed the measured one by 4 percentage points in the median, but by 19 to 28 in copper, TiN and AuAl₂, and in an earlier test by 38 in VN."}, "notes": ["The spectrum is that of independent particles, without local fields or spin–orbit coupling. The free electrons' damping isn't calculated, but taken as 0.1 eV. The transitions between bands are smeared by 0.1 eV, and their lifetimes, which would smooth peaks and dips, are left out.", "A reflectance is a flat surface's at normal incidence, and the colour is that of its mirror reflection in daylight. They and ε are means over polarisations. The film is free-standing and has that mean ε, and the sunlight is AM1.5G. The sphere is far smaller than the wavelength, and a value for a range is a mean over photon energy.", "The lowest plasmon is taken as the first energy at which ε₁ rises through zero with an ε₂ under 2, or under 5 if that zero is sharp. The strongest peak of energy loss can lie far higher. Over 8 eV ε₁ often grazes zero, so the plasmon can be many eV wide, and another zero could have counted. Its energy hasn't been tested against measurement."], "values": {"unscreened_plasma_energy_of_free_electrons_eV": 3.57, "least_unscreened_plasma_energy_over_polarisations_eV": 3.14, "polarisation_of_plasmon_and_onset": "along c", "lowest_plasmon_eV": 15.48, "interband_onset_eV": null, "reflectance_percent": {"450 nm": 49, "550 nm": 49, "633 nm": 50, "650 nm": 50}, "permittivity_at_633_nm": {"ε1": 0.79, "ε2": 16}, "interband_ε2": {"0.5 eV": 70, "0.75 eV": 35, "1 eV": 28, "1.25 eV": 23, "1.5 eV": 17, "2 eV": 16, "3 eV": 10, "5 eV": 9.2}, "colour_CIELAB": {"L*": 76, "a*": 0, "b*": 1, "C*": 1}, "sunlight_absorbed_by_an_opaque_piece_percent": 44, "daylight_through_a_10_nm_film_percent": 28, "width_of_hyperbolic_range_eV": 0.0, "absorption_of_a_small_sphere_in_water_um2_per_um3": {"400 to 700 nm": 19, "700 to 1350 nm": 6.6}, "mean_interband_ε2_from_800_to_2500_nm": 31}, "structure": {"cell": {"a": 6.837, "c": 5.566}, "sites": [["Zr", "8m", 0.1602, 0.358, 0], ["In", "2a", 0, 0, 0.25], ["Ga", "2c", 0.5, 0.5, 0.25]], "relaxed_in": "r²SCAN", "starting_structure": "a calculated one from the Alexandria database"}, "ground_state": {"method": "r²SCAN", "program": "dft", "energy_above_hull_meV_per_atom": 63, "magnetic_order": "none"}, "notes_on_the_results": {"notes": ["The free electrons' plasma energy is 3.57 eV (3.1 across c and 4.3 along c). The plasmon is given for light polarised along c, where the crystal conducts best. That polarisation's ε₁ first rises through zero at 2.93 eV, but with an ε₂ of 9.3 that is too damped to count as a plasmon. The lowest zero that is sharp, or has little loss, is the plasmon at 15.48 eV.", "For light polarised along c, the ε₂ of the transitions between bands is already over 1 at 0.3 eV, the lowest energy that is looked at, so no onset is given. A clear window, in which it stays under 1 just above the plasmon, is looked for only where the plasmon lies under 5 eV.", "At 633 nm, by axis, ε is 2.4 + 18i across c and −2.5 + 12i along c.", "The absorption of a small sphere of it in water has no strong, clear peak between 0.5 and 5 eV, but rises to 44 μm² per μm³ by 5 eV. The sphere's plasmon needs ε₁ near −3.5 and a small ε₂.", "From 1.42 eV to 2.48 eV, ε₁ is negative for one polarisation and positive for another, and that is the widest of several such stretches. But to count as hyperbolic it has to be larger in size than ε₂ in both, and no such range is 0.05 eV wide. Within that stretch it comes nearest at 2.03 eV, where ε is 2.5 + 18i across c and −1.7 + 12i along c."]}, "run_times": {"this_property": ["r²SCAN single point with independent-particle optics (12 atoms, 250 k-points, 190 bands, k·p interpolation between the k-points): 92 s on 4 vCPUs (AMD EPYC)."]}}